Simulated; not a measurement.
{"formula": "MnFe(PO4)2", "space_group": "P2_1/m", "property": "band gap and magnetic moments under pressure", "method": {"name": "r²SCAN+U (U = 1.7 eV on Mn and 2.5 eV on Fe), from cells of slightly less and more volume with the shape and atoms relaxed, at 0 K", "program": "dft", "known_error": "In our tests of r²SCAN on nine mostly stiff crystals without moments, the gap's dE/d ln V was on average 1.0 eV from the measured one and its dE/dP 7 meV per GPa, though a soft crystal's error per GPa can be many times that, and those tests say nothing of a magnet's slopes."}, "notes": ["The remaining notes are on the crystal's structure and ground state.", "In our tests on oxides, the gap in r²SCAN with a U missed measured ones by 0.5 eV on average, and was about as often too wide as too narrow.", "r²SCAN+U can choose the wrong magnetic order, or give one to a crystal that really has none."], "caution": "Some of these results are doubtful; see the notes after them.", "values": {"gap_slope_with_pressure_meV_per_GPa": 0.3, "gap_slope_with_log_volume_eV": -0.02, "least_direct_gap_slope_with_log_volume_eV": -0.02, "log_moment_slope_with_log_volume": 0.09, "hydrostatic_bulk_modulus_GPa": 60.9}, "structure": {"cell": {"a": 4.793, "b": 5.856, "c": 9.741, "beta": 90.95}, "sites": [["Mn", "2e", 0.0749, 0.25, 0.2184], ["Fe", "2e", 0.4409, 0.25, 0.7227], ["P", "2e", 0.6085, 0.25, 0.4033], ["P", "2e", 0.8984, 0.25, 0.9079], ["O", "2e", 0.2081, 0.25, 0.8836], ["O", "2e", 0.2912, 0.25, 0.3777], ["O", "2e", 0.6593, 0.25, 0.5573], ["O", "2e", 0.8406, 0.25, 0.0616], ["O", "4f", 0.2552, 0.5473, 0.1651], ["O", "4f", 0.25, 0.5437, 0.6681]], "relaxed_in": "r²SCAN+U (U = 1.7 eV on Mn and 2.5 eV on Fe)", "starting_structure": "a calculated one from the Alexandria database"}, "ground_state": {"method": "r²SCAN+U", "program": "dft", "energy_above_hull_meV_per_atom": 10, "band_gap_eV": 1.32, "magnetic_order": "antiferromagnetic"}, "notes_on_the_results": {"notes": ["With 2% less and more volume (steps of 0.02 in ln V), and the shape and atoms relaxed, in the same magnetic order, the pressure changes by +1.27 and −1.17 GPa, which is a bulk modulus of 60.9 GPa. Each 1% of volume changes a by 0.37%, b by 0.33% and c by 0.30%, and the angles too.", "The r²SCAN+U gap changes by −1 meV when squeezed and by −2 meV when stretched, so dE/d ln V is −0.02 eV and dE/dP is 0.3 meV per GPa. The two sides differ, so that slope is rough.", "The gap stays direct, so the least direct gap has nearly the same slope.", "The integral of the spin density's size, which is 0.74 μB per atom, changes by −0.17% when squeezed and by +0.19% when stretched, so d ln m/d ln V is 0.09.", "A slope of under 1 eV in the volume is within the method's error, so even its sign is unsure."]}, "run_times": {"this_property": ["r²SCAN+U relaxation in a fixed cell, 7 runs (48 atoms, 84 k-points, spin-polarised): from 78 s (3 steps) to 2.6 min (7 steps) on 16 vCPUs (AMD EPYC), summing to 14 min.", "r²SCAN+U single point with band energies, 3 runs (48 atoms, 84 k-points, bands at 37 k-points, spin-polarised): 44 to 67 s each on 16 vCPUs (AMD EPYC), summing to 2.6 min.", "Together these used 4.4 vCPU-hours."]}}